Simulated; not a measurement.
{"series": "Wet etching by water, with 3 further water molecules: Zn(OH)(H₂O)₂ bound to a chalcogen", "what_changes": "the group that leaves", "about": "These values are gathered from the members' own records, and the series may have further members that aren't given here. A pair of members is compared in the methods that have both. The methods disagree on it if two put it in opposite orders, each by more than any stated margin, and it's otherwise too close to tell if one is within that margin. Signs are counted likewise. A percentage is null where the mean size is within the margin. Agreement between methods doesn't show that they're right.", "quantities": [{"quantity": "the free-energy barrier at 25 °C, in kJ/mol, as the largest rise from the separate reactants, their complex or an intermediate", "methods_and_checks": ["Each cluster is a free molecule, whose name gives the bond that breaks after a dash, or as atoms 1 and 2 of its SMILES, and one step's rate isn't a film's etch rate. The functionals' values are def2-TZVPD single points by PySCF 2.15.1, in SMD water unless another continuum is named, on B3LYP-D4's structures, which a learned potential proposed, and with B3LYP-D4's vibrations. Any CCSD(T) is Psi4 1.11's DLPNO, with MP2's correction to the basis limit and ωB97M-V's solvation. The separate reactants are the cluster alone, and the etchant with its waters, each at 1 mol/L but for water, which is pure. Every method's barrier is along the path whose top is the lowest found by ωB97M-V, though it may start from a minimum beside that path, and every method's highest free energy is on that same path, which needn't be the lowest by the other methods. These calculations missed their check against measurements. ωB97M-V's barriers are 13 kJ/mol (17%) off on average for molecules in water, and order 49 of 53 clearly different pairs rightly, but its differences are about as far off as the measured ones are large. Against films' etch rates it's 27 kJ/mol (30%) off for Si, Ge and their compounds, and 44 (54%) too low for metals' oxides. It orders only 24 of 35 clear pairs of films rightly, and wrongly makes nitride faster than silica in dilute HF, and Ge slower than Si in H₂O₂.", "A metal starts with at most four neighbours here, fewer than it has in many solids, and so may react far more easily than its film. Its levels include its uptake of water, which is taken to be fast, so they aren't like for like with a nonmetal's. It can take up only the case's own few waters, which it shares with any second metal, so it may still have too few."], "members": [{"member": "Zn(OH)(H₂O)₂–SH", "note": "Hydrolysis.", "ωB97M-V": 62.6, "PBE0-D3(BJ)": 69.7, "r²SCAN-D4": 63.7, "LC-ωPBE-D3(BJ)": 67.6, "ωB97M-V in C-PCM": 62.9}, {"member": "Zn(OH)(H₂O)₂–SeH", "note": "Hydrolysis.", "ωB97M-V": 50.5, "PBE0-D3(BJ)": 57.4, "r²SCAN-D4": 51.2, "LC-ωPBE-D3(BJ)": 53.4, "ωB97M-V in C-PCM": 60.4}, {"member": "Zn(OH)(H₂O)₂–TeH", "note": "Hydrolysis. Its record lists a doubt.", "ωB97M-V": 47.3, "PBE0-D3(BJ)": 51.1, "r²SCAN-D4": 50.8, "LC-ωPBE-D3(BJ)": 49.5, "ωB97M-V in C-PCM": 56.3}], "agreement": {"margin": 4.0, "all methods": {"on_each_member's_sign": {"agree": 3, "disagree": 0}, "on_each_pair's_order": {"agree": 1, "disagree": 0, "too_close_to_tell": 2}}, "PBE0-D3(BJ) against ωB97M-V": {"on_each_member's_sign": {"agree": 3, "disagree": 0}, "on_each_pair's_order": {"agree": 2, "disagree": 0, "too_close_to_tell": 1}, "mean_difference": 5.93, "mean_absolute_difference_as_percent_of_the_mean_size": 11.1, "mean_absolute_difference_in_changes_between_members_as_percent_of_their_mean_size": 21.6}, "r²SCAN-D4 against ωB97M-V": {"on_each_member's_sign": {"agree": 3, "disagree": 0}, "on_each_pair's_order": {"agree": 2, "disagree": 0, "too_close_to_tell": 1}, "mean_difference": 1.77, "mean_absolute_difference_as_percent_of_the_mean_size": 3.3, "mean_absolute_difference_in_changes_between_members_as_percent_of_their_mean_size": 18.3}, "LC-ωPBE-D3(BJ) against ωB97M-V": {"on_each_member's_sign": {"agree": 3, "disagree": 0}, "on_each_pair's_order": {"agree": 2, "disagree": 0, "too_close_to_tell": 1}, "mean_difference": 3.37, "mean_absolute_difference_as_percent_of_the_mean_size": 6.3, "mean_absolute_difference_in_changes_between_members_as_percent_of_their_mean_size": 18.3}, "ωB97M-V in C-PCM against ωB97M-V": {"on_each_member's_sign": {"agree": 3, "disagree": 0}, "on_each_pair's_order": {"agree": 1, "disagree": 0, "too_close_to_tell": 2}, "mean_difference": 6.4, "mean_absolute_difference_as_percent_of_the_mean_size": 12.0, "mean_absolute_difference_in_changes_between_members_as_percent_of_their_mean_size": 62.7}}}, {"quantity": "the path's highest free energy above the separate reactants at 25 °C, in kJ/mol", "methods_and_checks": ["Each cluster is a free molecule, whose name gives the bond that breaks after a dash, or as atoms 1 and 2 of its SMILES, and one step's rate isn't a film's etch rate. The functionals' values are def2-TZVPD single points by PySCF 2.15.1, in SMD water unless another continuum is named, on B3LYP-D4's structures, which a learned potential proposed, and with B3LYP-D4's vibrations. Any CCSD(T) is Psi4 1.11's DLPNO, with MP2's correction to the basis limit and ωB97M-V's solvation. The separate reactants are the cluster alone, and the etchant with its waters, each at 1 mol/L but for water, which is pure. Every method's barrier is along the path whose top is the lowest found by ωB97M-V, though it may start from a minimum beside that path, and every method's highest free energy is on that same path, which needn't be the lowest by the other methods. These calculations missed their check against measurements. ωB97M-V's barriers are 13 kJ/mol (17%) off on average for molecules in water, and order 49 of 53 clearly different pairs rightly, but its differences are about as far off as the measured ones are large. Against films' etch rates it's 27 kJ/mol (30%) off for Si, Ge and their compounds, and 44 (54%) too low for metals' oxides. It orders only 24 of 35 clear pairs of films rightly, and wrongly makes nitride faster than silica in dilute HF, and Ge slower than Si in H₂O₂.", "A metal starts with at most four neighbours here, fewer than it has in many solids, and so may react far more easily than its film. Its levels include its uptake of water, which is taken to be fast, so they aren't like for like with a nonmetal's. It can take up only the case's own few waters, which it shares with any second metal, so it may still have too few."], "members": [{"member": "Zn(OH)(H₂O)₂–SH", "ωB97M-V": 55.5, "PBE0-D3(BJ)": 51.8, "r²SCAN-D4": 43.6, "LC-ωPBE-D3(BJ)": 59.4, "ωB97M-V in C-PCM": 42.1}, {"member": "Zn(OH)(H₂O)₂–SeH", "ωB97M-V": 42.5, "PBE0-D3(BJ)": 39.9, "r²SCAN-D4": 31.8, "LC-ωPBE-D3(BJ)": 44.7, "ωB97M-V in C-PCM": 37.6}, {"member": "Zn(OH)(H₂O)₂–TeH", "ωB97M-V": 43.1, "PBE0-D3(BJ)": 36.4, "r²SCAN-D4": 33.9, "LC-ωPBE-D3(BJ)": 43.9, "ωB97M-V in C-PCM": 37.9}], "agreement": {"margin": 4.0, "all methods": {"on_each_member's_sign": {"agree": 3, "disagree": 0}, "on_each_pair's_order": {"agree": 2, "disagree": 0, "too_close_to_tell": 1}}, "PBE0-D3(BJ) against ωB97M-V": {"on_each_member's_sign": {"agree": 3, "disagree": 0}, "on_each_pair's_order": {"agree": 2, "disagree": 0, "too_close_to_tell": 1}, "mean_difference": -4.33, "mean_absolute_difference_as_percent_of_the_mean_size": 9.2, "mean_absolute_difference_in_changes_between_members_as_percent_of_their_mean_size": 31.5}, "r²SCAN-D4 against ωB97M-V": {"on_each_member's_sign": {"agree": 3, "disagree": 0}, "on_each_pair's_order": {"agree": 2, "disagree": 0, "too_close_to_tell": 1}, "mean_difference": -10.6, "mean_absolute_difference_as_percent_of_the_mean_size": 22.5, "mean_absolute_difference_in_changes_between_members_as_percent_of_their_mean_size": 20.8}, "LC-ωPBE-D3(BJ) against ωB97M-V": {"on_each_member's_sign": {"agree": 3, "disagree": 0}, "on_each_pair's_order": {"agree": 2, "disagree": 0, "too_close_to_tell": 1}, "mean_difference": 2.3, "mean_absolute_difference_as_percent_of_the_mean_size": 4.9, "mean_absolute_difference_in_changes_between_members_as_percent_of_their_mean_size": 23.8}, "ωB97M-V in C-PCM against ωB97M-V": {"on_each_member's_sign": {"agree": 3, "disagree": 0}, "on_each_pair's_order": {"agree": 2, "disagree": 0, "too_close_to_tell": 1}, "mean_difference": -7.83, "mean_absolute_difference_as_percent_of_the_mean_size": 16.7, "mean_absolute_difference_in_changes_between_members_as_percent_of_their_mean_size": 65.4}}}, {"quantity": "the free energy of the whole reaction with the neutral reagent, between separate molecules with no explicit water at 25 °C, in kJ/mol", "methods_and_checks": ["Each cluster is a free molecule, whose name gives the bond that breaks after a dash, or as atoms 1 and 2 of its SMILES, and one step's rate isn't a film's etch rate. The functionals' values are def2-TZVPD single points by PySCF 2.15.1, in SMD water unless another continuum is named, on B3LYP-D4's structures, which a learned potential proposed, and with B3LYP-D4's vibrations. Any CCSD(T) is Psi4 1.11's DLPNO, with MP2's correction to the basis limit and ωB97M-V's solvation. The separate reactants are the cluster alone, and the etchant with its waters, each at 1 mol/L but for water, which is pure.", "Against eight measured equilibria, ωB97M-V's net reactions are 28 kJ/mol (109%) too favourable for the four in which HF replaces a borate's OH, and 6 (47%) off on average for the rest."], "members": [{"member": "Zn(OH)(H₂O)₂–SH", "ωB97M-V": 48.8, "PBE0-D3(BJ)": 55.0, "r²SCAN-D4": 49.5, "LC-ωPBE-D3(BJ)": 49.7, "CCSD(T)": 47.3, "ωB97M-V in C-PCM": 52.8}, {"member": "Zn(OH)(H₂O)₂–SeH", "ωB97M-V": 62.9, "PBE0-D3(BJ)": 70.3, "r²SCAN-D4": 62.8, "LC-ωPBE-D3(BJ)": 65.1, "CCSD(T)": 62.0, "ωB97M-V in C-PCM": 69.5}, {"member": "Zn(OH)(H₂O)₂–TeH", "ωB97M-V": 69.8, "PBE0-D3(BJ)": 78.7, "r²SCAN-D4": 69.7, "LC-ωPBE-D3(BJ)": 72.6, "CCSD(T)": 69.2, "ωB97M-V in C-PCM": 78.6}], "agreement": {"margin": 4.0, "all methods": {"on_each_member's_sign": {"agree": 3, "disagree": 0}, "on_each_pair's_order": {"agree": 3, "disagree": 0}}, "PBE0-D3(BJ) against ωB97M-V": {"on_each_member's_sign": {"agree": 3, "disagree": 0}, "on_each_pair's_order": {"agree": 3, "disagree": 0}, "mean_difference": 7.5, "mean_absolute_difference_as_percent_of_the_mean_size": 12.4, "mean_absolute_difference_in_changes_between_members_as_percent_of_their_mean_size": 12.9}, "r²SCAN-D4 against ωB97M-V": {"on_each_member's_sign": {"agree": 3, "disagree": 0}, "on_each_pair's_order": {"agree": 3, "disagree": 0}, "mean_difference": 0.167, "mean_absolute_difference_as_percent_of_the_mean_size": 0.5, "mean_absolute_difference_in_changes_between_members_as_percent_of_their_mean_size": 3.8}, "LC-ωPBE-D3(BJ) against ωB97M-V": {"on_each_member's_sign": {"agree": 3, "disagree": 0}, "on_each_pair's_order": {"agree": 3, "disagree": 0}, "mean_difference": 1.97, "mean_absolute_difference_as_percent_of_the_mean_size": 3.3, "mean_absolute_difference_in_changes_between_members_as_percent_of_their_mean_size": 9.0}, "CCSD(T) against ωB97M-V": {"on_each_member's_sign": {"agree": 3, "disagree": 0}, "on_each_pair's_order": {"agree": 3, "disagree": 0}, "mean_difference": -1.0, "mean_absolute_difference_as_percent_of_the_mean_size": 1.7, "mean_absolute_difference_in_changes_between_members_as_percent_of_their_mean_size": 4.3}, "ωB97M-V in C-PCM against ωB97M-V": {"on_each_member's_sign": {"agree": 3, "disagree": 0}, "on_each_pair's_order": {"agree": 3, "disagree": 0}, "mean_difference": 6.47, "mean_absolute_difference_as_percent_of_the_mean_size": 10.7, "mean_absolute_difference_in_changes_between_members_as_percent_of_their_mean_size": 22.9}}}]}